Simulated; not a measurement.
{"formula": "LaBiS3", "space_group": "P2_1/m", "property": "orbital make-up of the electronic states", "method": {"name": "r²SCAN+rVV10, with Löwdin's projections of the states", "program": "our DFT code", "known_error": "In our tests on 61 crystals, our DFT code and VASP agreed within 0.05 eV on a centre and 1 point on a share nine times in ten, but another choice of orbitals often changes a share by 10 to 60% of itself, and typically moves a centre by 0.1 eV, or by 0.3 for an early metal's d and 0.7 for a metal's p."}, "notes": ["Our DFT code projects the states on free atoms' orbitals, made orthogonal by Löwdin's method, and our own script averages over energy, so counts and shares are approximate.", "A shell's centre is the mean energy of the middle 80% of its filled states, over all its element's atoms, and its marks are the means around their 10% and 90% points. Its count includes its share of the bonds, so a formally empty shell has one too.", "Energies are from the valence-band top, and states are counted down to −12 eV, or −17 for La 5d, Bi 6s, Bi 6p and S 3p. A shell may have gaps between its marks, so its centre is a mean and needn't be a level. Weight in a distant band can pull a mark far out, and the centre too.", "The shares of the highest filled and the lowest empty state are means over any states that are degenerate with them. Those within 0.3 eV can differ, since a flatter band nearby can outweigh that state.", "The rest of the states lies in shells that aren't named, such as most elements' outer s, or in no orbital, as between the atoms. Most metals' empty p shells aren't projected on, so their neighbours' counts and shares take in part of that weight.", "The d shell of La is wide enough to take in part of the neighbours' states, so its weight in the filled states can be too high.", "The f shell of La is empty in the free atom, so its count is mixed in from other states, and its weight in the filled states depends much on the projection.", "r²SCAN puts the empty f levels of La too low, so their share of the lowest empty states can be too high.", "These states are calculated without spin–orbit coupling, which would split Bi 6p.", "The remaining notes are on the crystal's structure and ground state.", "Without spin–orbit coupling, the gap in r²SCAN+rVV10 of a compound of Pb, Bi or Po can be far wider than the real one, as it is in PbTe and Bi₂Te₃.", "With spin–orbit coupling a gap in r²SCAN+rVV10 is usually too narrow, so it needn't be nearer the real one than the gap without."], "caution": "The crystal's structure or ground state is in some doubt; see the notes after the results.", "structure": {"cell": {"a": 11.277, "b": 4.037, "c": 22.268, "beta": 102.66}, "sites": [["La", "2e", 0.0904, 0.25, 0.3647], ["La", "2e", 0.1973, 0.25, 0.036], ["La", "2e", 0.3106, 0.25, 0.233], ["La", "2e", 0.6901, 0.25, 0.2635], ["Bi", "2e", 0.0288, 0.25, 0.851], ["Bi", "2e", 0.1738, 0.25, 0.5558], ["Bi", "2e", 0.4444, 0.25, 0.9163], ["Bi", "2e", 0.5339, 0.25, 0.5877], ["S", "2e", 0.0433, 0.25, 0.2305], ["S", "2e", 0.1225, 0.25, 0.6689], ["S", "2e", 0.2534, 0.25, 0.8184], ["S", "2e", 0.3611, 0.25, 0.4625], ["S", "2e", 0.4574, 0.25, 0.1361], ["S", "2e", 0.4967, 0.25, 0.7261], ["S", "2e", 0.6535, 0.25, 0.0096], ["S", "2e", 0.6645, 0.25, 0.3962], ["S", "2e", 0.7509, 0.25, 0.6753], ["S", "2e", 0.7911, 0.25, 0.8633], ["S", "2e", 0.9131, 0.25, 0.5414], ["S", "2e", 0.9481, 0.25, 0.0518]], "relaxed_in": "r²SCAN+rVV10", "starting_structure": "a guess, made by putting other elements into another crystal's structure, and relaxing or resizing it with learned potentials"}, "values": {"filled_shells": {"La 5d": {"electrons_per_atom": 1.7, "centre_eV": null, "lower_mark_eV": null, "upper_mark_eV": -1.3}, "La 4f": {"electrons_per_atom": 0.2, "centre_eV": -1.71, "lower_mark_eV": -4.2, "upper_mark_eV": -0.5}, "Bi 6s": {"electrons_per_atom": 2.0, "centre_eV": -9.99, "lower_mark_eV": -13.5, "upper_mark_eV": -2.8}, "Bi 6p": {"electrons_per_atom": 2.1, "centre_eV": null, "lower_mark_eV": null, "upper_mark_eV": -2.0}, "S 3p": {"electrons_per_atom": 4.7, "centre_eV": -2.27, "lower_mark_eV": -4.5, "upper_mark_eV": -0.8}}, "shares_within_0.3_eV_of_the_valence_band_top_percent": {"S 3p": 80, "Bi 6s": 9, "La 5d": 4, "Bi 6p": 2, "La 4f": 2, "the rest": 3}, "shares_within_0.3_eV_of_the_conduction_band_bottom_percent": {"La 5d": 40, "Bi 6p": 24, "S 3p": 16, "La 4f": 8, "the rest": 12}, "shares_of_the_highest_filled_state_percent": {"S 3p": 81, "Bi 6s": 9, "La 5d": 3, "La 4f": 3, "Bi 6p": 1, "the rest": 3}, "shares_of_the_lowest_empty_state_percent": {"La 5d": 62, "S 3p": 14, "Bi 6p": 7, "La 4f": 6, "the rest": 11}}, "ground_state": {"method": "r²SCAN+rVV10", "program": "our DFT code", "energy_above_hull_meV_per_atom": 0, "magnetic_order": "none"}, "notes_on_the_results": {"notes": ["Part of La 5d lies far down, among the s bands, which pull its lower mark down to −12.1 eV, and can pull its centre too, which comes out at −3.70 eV, so neither is given as a value.", "Part of Bi 6p lies far down, among the s bands, which pull its lower mark down to −12.2 eV, and can pull its centre too, which comes out at −4.46 eV, so neither is given as a value.", "The remaining notes are on the crystal's structure and ground state.", "Learned potentials relaxed some other structures of this formula and put them higher, and DFT didn't calculate them, so one may still be lower.", "The ground state's band edges weren't searched for again with spin–orbit coupling, so its gap with that may be too wide."]}, "run_times": {"this_property": ["Our DFT code, r²SCAN+rVV10 single point with density of states (40 atoms, 54 k-points, 210-point k-mesh for the density of states): 3.1 min on 16 vCPUs (AMD EPYC)."]}}